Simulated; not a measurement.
{"formula": "Ba4Sn3VO12", "space_group": "I4/mmm", "property": "relaxed structure and formation energy", "method": {"name": "r²SCAN+U (U = 1 eV on V)", "program": "dft", "known_error": "On oxides and halides with a U in our tests, it missed measured formation enthalpies by 0.03 eV per atom and volumes by 1% on average. Its competing phases and elements may have used any of our builds. Put on one zero, their energies agreed within 0.13 meV per atom in nine of ten, but about one magnetic run in fifty ended in another state."}, "notes": ["A learned potential took the relaxation's first steps, and DFT finished it. No distortion of lower symmetry was looked for, except any that an order of spins or orbitals brings, so the crystal may be unstable against one.", "The values with spin–orbit coupling rest on a further run, with no atom moved and the spins started along c. All the others leave it out.", "The hull is built from a list of measured and predicted phases of these elements, in the same method. Most of those were relaxed by a learned potential and then loosely by DFT, which in a few left the potential's cell as it was.", "The energies of the metals with a U, and of O₂, F₂ and Cl₂, each have a shift that is fitted to measured formation enthalpies.", "A label such as Sn1 counts that element's sites, in the structure's order.", "The formation energy is relative to bcc Ba, grey Sn, V's fitted energy and O₂'s fitted energy.", "Our list of phases has no other structure of this formula, so none was compared.", "In our tests on six oxides and oxyhalides of Ti or V with one d electron, the gap in r²SCAN with a U was 0.1 to 0.7 eV too narrow in three, but about 0.8 too wide in the three whose measured gaps are only 0.1 to 0.2 eV.", "r²SCAN+U can choose the wrong magnetic order, or give one to a crystal that really has none.", "A U can give moments to a compound with one d electron that really has none, as it does the metal SrVO₃, and VO₂, whose ions really pair.", "With a U, an order of the d orbitals can distort a crystal far more than it really does."], "caution": "Some of these results are doubtful; see the notes after them.", "structure": {"cell": {"a": 8.209, "c": 8.122}, "sites": [["Ba", "8f", 0.25, 0.25, 0.25], ["Sn", "2a", 0, 0, 0], ["Sn", "4c", 0, 0.5, 0], ["V", "2b", 0, 0, 0.5], ["O", "4d", 0, 0.5, 0.25], ["O", "4e", 0, 0, 0.265], ["O", "8i", 0.2476, 0, 0], ["O", "8j", 0.2535, 0.5, 0]], "relaxed_in": "r²SCAN+U (U = 1 eV on V)", "before_relaxation": {"source": "a calculated one from the Alexandria database", "space_group": "Im-3m", "cell": {"a": 8.291}, "sites": [["Ba", "8c", 0.25, 0.25, 0.25], ["Sn", "6b", 0, 0.5, 0.5], ["V", "2a", 0, 0, 0], ["O", "12d", 0.25, 0, 0.5], ["O", "12e", 0.2432, 0, 0]]}}, "values": {"formation_energy_eV_per_atom": -2.62, "energy_above_hull_meV_per_atom": 49, "band_gap_eV": 1.23, "density_g_per_cm3": 6.97, "volume_Å3_per_atom": 13.68, "magnetic_order": "ferromagnetic", "kind_of_order_is_decided_in_this_method": false, "net_moment_μB_per_formula_unit": 1.0, "formation_energy_with_spin_orbit_eV_per_atom": -2.616, "band_gap_with_spin_orbit_eV": 1.23, "dimensions_of_bonding": 3, "is_polar": false, "nearest_neighbours_Å": {"V–O": 1.91, "Sn–O": 2.03, "Ba–O": 2.89}, "neighbours": {"Ba": "12 O (8 at 2.89 and 4 at 2.90 Å) [BaO₁₂ cuboctahedron]", "Sn1 and Sn2": "6 O at 2.03 to 2.15 Å [SnO₆ octahedron]", "V": "6 O (2 at 1.91 and 4 at 2.02 Å) [VO₆ octahedron]", "O1 and O3": "2 Sn at 2.03 to 2.07 Å (180° apart) and 4 Ba at 2.89 to 2.90 Å", "O2 and O4": "1 V at 1.91 to 2.02 Å, 1 Sn at 2.08 to 2.15 Å (V–O–Sn 180°) and 4 Ba at 2.89 to 2.90 Å"}, "shortest_distances_of_other_pairs_Å": {"Ba–Sn": 3.54, "Ba–V": 3.54}, "lowest_mixture_of_other_formulas": [{"formula": "BaSnO3", "space_group": "Pm-3m", "share_of_atoms": 0.625, "formation_energy_eV_per_atom": -2.552, "structure_is_from": "the Materials Project"}, {"formula": "Ba3V2O8", "space_group": "R-3m", "share_of_atoms": 0.325, "formation_energy_eV_per_atom": -3.077, "structure_is_from": "the Materials Project"}, {"formula": "SnO2", "space_group": "P4_2/mnm", "share_of_atoms": 0.037, "formation_energy_eV_per_atom": -1.968, "structure_is_from": "the Materials Project"}, {"formula": "Sn", "share_of_atoms": 0.013}], "energy_above_that_mixture_meV_per_atom": 49}, "notes_on_the_results": {"notes": ["Another state ties with parallel spins, which are shown by convention.", "The crystal's relaxation began in space group Im-3m with 20 atoms in the primitive cell, and didn't keep that symmetry.", "Through its 12 O, Ba shares faces with 6 Ba, 6 Sn and 2 V, and corners with 12 Ba. Through its 6 O, each Sn shares faces with 8 Ba, and corners with 4 Sn (Sn–O–Sn 180°) and 2 V. Through its 6 O, V shares faces with 8 Ba, and corners with 6 Sn.", "The magnetic order is undecided, since the lowest states are too close to rank with confidence. The spins lie 7.1 Å or more apart and hardly couple, so they would be paramagnetic at all but the lowest temperatures.", "The gap depends on the order: in r²SCAN+U and on the same k-points, another state, with opposed spins and no net moment, has a gap that is 0.08 eV wider.", "Occupations of the d shells' natural orbitals, out of 1 for each spin, with U = 1 eV on V: V, majority 0.99, 0.35, 0.27, 0.24 × 2 and minority 0.30, 0.27, 0.19 × 2, 0.13.", "The electrons with a U may settle in several states, and this is the lowest that a search found in this cell. The orbitals with a U have less symmetry than the starting structure, and the atoms were free to follow.", "Whether the band gap is direct is left open, since the calculated cell is nearly 4 copies of a smaller one, whose bands it folds together."]}, "run_times": {"relaxation_and_ground_state": ["The learned potential PET-OMat, first guess at the structure, which DFT may not use (20 atoms): 8 s on 4 vCPUs (AMD EPYC).", "r²SCAN+U single point (20 atoms, 32 k-points, spin-polarised): 24 s on 4 vCPUs (AMD EPYC).", "r²SCAN+U search for the lowest filling of the orbitals, 3 runs (20 atoms, 2×2×2 k-mesh, spin-polarised, light settings): 11 s to 2.5 min each on 4 vCPUs (AMD EPYC), summing to 4.6 min.", "r²SCAN+U single point, 10 runs: from 10 s (20 atoms, 32 k-points, light settings) to 33 s (40 atoms, 16 k-points, spin-polarised, light settings) on 4 vCPUs, summing to 3.2 min.", "r²SCAN+U single point (40 atoms, 16 k-points, spin-polarised, light settings): 11 s on 16 vCPUs (AMD EPYC).", "r²SCAN+U relaxation, 6 runs (spin-polarised): from 17 s (20 atoms, 4×4×4 k-mesh, 5 steps) to 70 s (40 atoms, 108 k-points, 2 steps) on 16 vCPUs (AMD EPYC), summing to 2.8 min.", "r²SCAN+U single point with band energies, 2 runs (20 atoms, 6×6×6 k-mesh, spin-polarised): 26 s (bands at 37 k-points) and 26 s (bands at 33 k-points) on 16 vCPUs (AMD EPYC).", "r²SCAN+U single point with band energies (20 atoms, 3×3×3 k-mesh, bands at 11 k-points, spin-polarised): 24 s on 4 vCPUs (AMD EPYC).", "r²SCAN+U+SOC single point with band energies (20 atoms, 3×3×3 k-mesh, bands at 11 k-points): 18 s on 16 vCPUs (AMD EPYC).", "Together these used 1.7 vCPU-hours."]}}